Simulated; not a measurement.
{"formula": "C18H14N2O3S", "space_group": "P-1", "property": "effective masses", "method": {"name": "r²SCAN+rVV10 without spin–orbit coupling or phonons, as the bare bands' conductivity masses, averaged over each edge's carriers at 300 K", "program": "The DFT code and BoltzTraP2 26.3.1"}, "notes": ["A carrier's mass is the harmonic mean over directions.", "The distance to the next band is the least at one k-point, among the states within 0.1 eV of the edge.", "A density-of-states mass gives the effective density of states at 300 K, and can lie under the conductivity mass where a band isn't parabolic.", "Values are capped at 50 mₑ. A heavier mass is only rough, and the interpolation's noise can make it far too light.", "Coordinates of k are in the reciprocal axes of the conventional cell.", "The remaining notes are on the crystal's structure and ground state.", "In a crystal of molecules, the gap in r²SCAN+rVV10 was typically 35 to 45% narrower than by G₀W₀ in our tests."], "values": {"electron_mass_mₑ": 6.8, "electron_masses_by_direction_mₑ": {"at 21° from [1−10]": 3.5, "at 5° from [01−1]": 9.7, "at 15° from [111]": 20}, "electron_density_of_states_mass_mₑ": 6.3, "effective_density_of_conduction_states_at_300_K_per_cm3": 4e+20, "conduction_bottom_at": "zone-boundary point k = (0.5, 0.5, 0.5)", "distance_to_the_next_conduction_band_eV": 0.15, "hole_mass_mₑ": 14, "hole_masses_by_direction_mₑ": {"at 2° from [1−10]": 5.4, "at 3° from [110]": 36, "normal to the ab plane": "over 50"}, "hole_density_of_states_mass_mₑ": 9.5, "effective_density_of_valence_states_at_300_K_per_cm3": 7.3e+20, "valence_top_at": "zone-boundary point k = (0.5, 0.5, 0.5)", "distance_to_the_next_valence_band_eV": 0.07}, "structure": {"cell": {"a": 7.838, "b": 7.988, "c": 12.343, "alpha": 83.06, "beta": 88, "gamma": 67.29}, "sites": [["C", "2i", 0.0183, 0.4096, 0.2566], ["C", "2i", 0.0218, 0.6938, 0.8108], ["C", "2i", 0.1361, 0.5717, 0.8973], ["C", "2i", 0.1632, 0.3937, 0.8792], ["C", "2i", 0.2089, 0.7659, 0.0171], ["C", "2i", 0.2197, 0.5953, 0.9912], ["C", "2i", 0.2347, 0.8182, 0.5662], ["C", "2i", 0.2669, 0.2398, 0.9489], ["C", "2i", 0.2747, 0.3445, 0.538], ["C", "2i", 0.2949, 0.2206, 0.6312], ["C", "2i", 0.2953, 0.7781, 0.1093], ["C", "2i", 0.323, 0.4373, 0.062], ["C", "2i", 0.3948, 0.6199, 0.1793], ["C", "2i", 0.3814, 0.9234, 0.4011], ["C", "2i", 0.4093, 0.4507, 0.156], ["C", "2i", 0.398, 0.8039, 0.4962], ["C", "2i", 0.4278, 0.3315, 0.4751], ["C", "2i", 0.4667, 0.0866, 0.6632], ["H", "2i", 0.0268, 0.159, 0.1994], ["H", "2i", 0.1031, 0.3715, 0.3294], ["H", "2i", 0.1346, 0.8869, 0.9616], ["H", "2i", 0.1411, 0.4493, 0.514], ["H", "2i", 0.1298, 0.9569, 0.5573], ["H", "2i", 0.1704, 0.7283, 0.5426], ["H", "2i", 0.274, 0.7782, 0.6522], ["H", "2i", 0.2467, 1.028, 0.3775], ["H", "2i", 0.2923, 0.9093, 0.1265], ["H", "2i", 0.298, 0.0995, 0.9366], ["H", "2i", 0.4109, 0.427, 0.402], ["H", "2i", 0.4622, 0.6316, 0.2516], ["H", "2i", 0.4819, -0.0082, 0.7365], ["H", "2i", 0.4882, 0.3258, 0.2068], ["O", "2i", 0.06, 0.6945, 0.3651], ["O", "2i", 0.1359, 0.0735, 0.7814], ["O", "2i", 0.4372, 0.123, 0.1057], ["N", "2i", 0.0645, 0.4062, 0.7847], ["N", "2i", 0.3429, 0.2628, 0.0387], ["S", "2i", 0.0974, 0.2364, 0.7074]], "relaxed_in": "r²SCAN+rVV10", "starting_structure": "a measured one from the Crystallography Open Database"}, "ground_state": {"method": "r²SCAN+rVV10", "program": "dft", "energy_above_hull_meV_per_atom": 275, "magnetic_order": "none"}, "notes_on_the_results": {"notes": ["Holes, whose edge lies at the zone-boundary point k = (0.5, 0.5, 0.5): 5.36 mₑ at 2° from [1−10], 36.0 at 3° from [110] and 3100 normal to the ab plane, with a harmonic mean of 14.0. Their density-of-states mass, with all bands and valleys, is 9.47 mₑ. At the edge's own wavevector, the next band lies 0.29 eV lower. Among the states within 0.1 eV of the edge, that vertical distance falls to about 0.07 eV.", "The remaining notes are on the crystal's structure and ground state.", "Its volume ends 5% smaller than in the measured structure from which it began. The calculation leaves out thermal and zero-point expansion."], "on_the_method": {"known_error": "We have no test on crystals of molecules or on bands as narrow as its electrons' and holes', whose masses depend strongly on the functional, and whose real carriers often hop as small polarons."}}, "run_times": {"this_property": ["r²SCAN+rVV10 single point with band energies, 6 runs (76 atoms, 18 k-points): from 24 s (bands at 1 k-point) to 4.5 min (bands at 320 k-points) on 16 vCPUs, summing to 8.6 min.", "BoltzTraP2, band interpolation and Boltzmann transport (76 atoms, 5 bands, 330 irreducible k-points): 3 s on 4 vCPUs (Intel Xeon).", "Together these used 2.3 vCPU-hours."]}}